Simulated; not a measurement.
{"formula": "Ba2AuGaP", "space_group": "P2_1/m", "property": "orbital make-up of the electronic states", "method": {"name": "r²SCAN+rVV10, with Löwdin's projections of the states", "program": "our DFT code", "known_error": "In our tests on 61 crystals, our DFT code and VASP agreed within 0.05 eV on a centre and 1 point on a share nine times in ten, but another choice of orbitals often changes a share by 10 to 60% of itself, and typically moves a centre by 0.1 eV, or by 0.3 for an early metal's d and 0.7 for a metal's p."}, "notes": ["Our DFT code projects the states on free atoms' orbitals, made orthogonal by Löwdin's method, and our own script averages over energy, so counts and shares are approximate.", "A shell's centre is the mean energy of the middle 80% of its filled states, over all its element's atoms, and its marks are the means around their 10% and 90% points. Its count includes its share of the bonds, so a formally empty shell has one too.", "Energies are from the Fermi level, and states are counted down to −12 eV, or −17 for Ba 5p, Ga 4s, Ga 4p and P 3p. A shell may have gaps between its marks, so its centre is a mean and needn't be a level. Weight in a distant band can pull a mark far out, and the centre too.", "Densities of states are of both spins, and are converged to about 5%, except beside narrow peaks and in dips. Those at the Fermi level are averaged over about 0.1 eV, so beside a steep edge they take in its tail.", "The rest of the states lies in shells that aren't named, such as most elements' outer s, or in no orbital, as between the atoms. Most metals' empty p shells aren't projected on, so their neighbours' counts and shares take in part of that weight.", "The empty d shell of Ba is projected on for the shares, and not for the counts.", "The d shell of Ba is wide enough to take in part of the neighbours' states, so its weight at the Fermi level can be too high.", "These states are calculated without spin–orbit coupling, which would split Au 5d and Ba 5p."], "structure": {"cell": {"a": 7.716, "b": 4.803, "c": 8.1, "beta": 94.19}, "sites": [["Ba", "2e", 0.1883, 0.25, 0.4995], ["Ba", "2e", 0.2417, 0.25, 0.9874], ["Au", "2e", 0.5532, 0.25, 0.3092], ["Ga", "2e", 0.5676, 0.25, 0.692], ["P", "2e", 0.8739, 0.25, 0.7647]], "relaxed_in": "r²SCAN+rVV10", "starting_structure": "a calculated one from the Alexandria database"}, "values": {"filled_shells": {"Ba 5p": {"electrons_per_atom": 6.0, "centre_eV": -14.15, "lower_mark_eV": -14.6, "upper_mark_eV": -13.5}, "Au 5d": {"electrons_per_atom": 9.7, "centre_eV": -4.87, "lower_mark_eV": -5.6, "upper_mark_eV": -4.2}, "Ga 4s": {"electrons_per_atom": 1.5, "centre_eV": -6.46, "lower_mark_eV": -10.3, "upper_mark_eV": -1.8}, "Ga 4p": {"electrons_per_atom": 2.6, "centre_eV": null, "lower_mark_eV": null, "upper_mark_eV": -0.5}, "P 3p": {"electrons_per_atom": 4.6, "centre_eV": -2.48, "lower_mark_eV": -4.9, "upper_mark_eV": -1.7}}, "states_at_the_fermi_level_per_eV_per_atom": 0.4, "mean_states_per_eV_per_atom_in_ranges_from_the_fermi_level": {"−1.5 to 0 eV": 0.25, "−0.3 to 0 eV": 0.29, "0 to 0.3 eV": 0.53, "0 to 1.5 eV": 0.58}, "shares_at_the_fermi_level_percent": {"Ba 5d": 55, "Ga 4p": 18, "P 3p": 7, "Au 5d": 3, "Ga 4s": 3, "the rest": 15}, "states_at_the_fermi_level_per_eV_per_atom_of_its_element": {"Ba 5d": 0.54, "Au 5d": 0.062, "Ga 4s": 0.051, "Ga 4p": 0.36, "P 3p": 0.13}}, "ground_state": {"method": "r²SCAN+rVV10", "program": "our DFT code", "energy_above_hull_meV_per_atom": 57, "magnetic_order": "none"}, "notes_on_the_results": {"notes": ["Part of Ga 4p lies far down, among the s bands, which pull its lower mark down to −9.2 eV, and can pull its centre too, which comes out at −3.14 eV, so neither is given as a value.", "Within 1.5 eV of the Fermi level the density of states, per eV and atom and averaged over about 0.1 eV, is highest (0.73) at +0.35 eV. Within 1.5 eV of the Fermi level it is lowest (0.15) at −1.45 eV."]}, "run_times": {"this_property": ["Our DFT code, r²SCAN+rVV10 single point with density of states, 2 runs (10 atoms, 200 k-points, 1,008-point k-mesh for the density of states): 49 s each on 16 vCPUs (AMD EPYC).", "Of these, the runs added for the analysis of the shells (methods run: r²SCAN+rVV10) used 13 vCPU-minutes.", "Of these, the runs added for the analysis of the Fermi level (methods run: r²SCAN+rVV10) used 13 vCPU-minutes.", "A calculation may also rest on runs that weren't added for it."]}}